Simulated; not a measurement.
{"formula": "KTlPaI6", "space_group": "P-31c", "property": "Bader charges", "method": {"name": "r²SCAN+rVV10, with Bader's analysis of the density", "program": "our DFT code", "known_error": "In our tests on over 100 crystals, our DFT code's and VASP's mean charges of an element differed by 0.01 e in the median, and by about 0.3 e at most, in perchlorates, where our DFT code's match a calculation with all the electrons."}, "notes": ["A Bader charge is not an oxidation state: in a salt it's usually smaller, and in an alloy it also counts how the atoms share the space.", "Our own script averages the atoms' charges, and gives any maximum of the density on a bond between two like atoms of a non-metal or metalloid to those atoms.", "The values leave out spin–orbit coupling.", "The remaining notes are on the crystal's structure and ground state.", "Few compounds of Pa have been made, so a missing competing phase is likelier than usual.", "A partly filled 5f shell has several states in r²SCAN, and a calculation can end in one that is up to 0.1 eV per atom above the lowest, with another gap and another ranking of the magnetic orders.", "r²SCAN puts the filled 5f levels of protactinium too high and the empty ones too low, so the real gap may be much wider than r²SCAN's, as it was by 1.5 to 2 eV in our tests of three dioxides.", "With spin–orbit coupling a gap in r²SCAN+rVV10 is usually too narrow, so it needn't be nearer the real one than the gap without.", "r²SCAN+rVV10 can choose the wrong magnetic order, or give one to a crystal that really has none."], "caution": "The crystal's structure or ground state is in some doubt; see the notes after the results.", "structure": {"cell": {"a": 8.405, "c": 13.923}, "sites": [["K", "2c", "1/3", "2/3", 0.25], ["Tl", "2b", 0, 0, 0], ["Pa", "2d", "2/3", "1/3", 0.25], ["I", "12i", 0.0386, 0.3738, 0.623]], "relaxed_in": "r²SCAN+rVV10", "starting_structure": "a calculated one from the Alexandria database"}, "values": {"mean_charges_e": {"K": 0.83, "Tl": 0.64, "Pa": 2.11, "I": -0.6}, "mean_basin_volumes_Å3": {"K": 22.7, "Tl": 34.1, "Pa": 22.5, "I": 55.5}}, "ground_state": {"method": "r²SCAN+rVV10", "program": "our DFT code", "energy_above_hull_meV_per_atom": 54, "magnetic_order": "antiferromagnetic", "kind_of_order_is_decided_in_this_method": false}, "notes_on_the_results": {"notes": ["The basins leave out 3% of the cell, where the density is under 0.001 electrons per bohr³.", "The remaining notes are on the crystal's structure and ground state.", "The ground state's moments on protactinium are the spins alone, without the orbital moments that spin–orbit coupling brings. The real moments on protactinium, and their order, may be quite different, or they may vanish.", "The magnetic order is undecided, since the lowest states are too close to rank with confidence. The spins lie 8.4 Å or more apart and hardly couple, so they would be paramagnetic at all but the lowest temperatures.", "The ground state's band edges weren't searched for again with spin–orbit coupling, so its gap with that may be too wide."]}, "run_times": {"this_property": ["Our DFT code, r²SCAN+rVV10 single point with Bader charges (18 atoms, 48 k-points, spin-polarised): 56 s on 16 vCPUs (AMD EPYC)."]}}